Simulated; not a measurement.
{"material": "amorphous SiO₂/largely crystalline HfO₂ with an oxide layer of 75% Pb and 25% Cs", "family": "dipole layers between amorphous silica and largely crystalline hafnia", "design": {"dopant": "Cs", "codopant": "Pb", "share": 75}, "added_cations_1e14_per_cm2": {"Cs": 1.81, "Pb": 5.44}, "method": "Learned potentials made this structure. NEP89 quenched the two films, and PET-MAD relaxed them, and then, with every mass set to 25 u, melted the middle of the stack at 5000 K, held it at 3200 K for 4.5 ps, cooled it to 1400 K in 9 ps and then to 100 K, and relaxed it. r²SCAN at 500 eV (PAW, Γ point, dipole correction) then relaxed it for up to 12 steps, towards 0.12 eV/Å. Atoms tagged 0 stayed where the potentials put them, and those tagged 2 moved as one body. The undoped stacks' and crystalline oxides' values were calculated beforehand in the DFT code, with the same PAW files. A threshold shift is the vacuum step of a blank, which is the same stack with a layer of HfO₂, less this stack's.", "check_against_measurements": "This method missed its check: for six elements, differences between mean shifts were 0.32 V off, where 0.25 was allowed and predicting no change gives 0.44. That supports a large change's direction, and not its size. The other quantities are unchecked. No measured shift was compared for Cs. No measured shift was compared for Pb.", "limits": "There is no silicon channel, gate metal or fixed charge, and the layer was put at the interface by hand. The potentials have no explicit long-range electrostatics. PET-MAD's energies favour large dipoles more than r²SCAN's do, so it probably exaggerates differences between layers. The slab's free faces can set its gap. The melt's height is fixed by an assumed volume for each oxide, which the added thickness mostly repeats.", "note": "This is one small glass. Its step scatters from glass to glass by 0.6 to 1.2 V, depending on the layer, so only the mean of many is a prediction. A state's shares are as the DFT code divides it among the atoms, and another division would give other shares.", "zero_of_the_shifts": "The blank only adds HfO₂ to HfO₂, which should shift nothing, yet its vacuum step lies 0.26 ± 0.05 V from that of the stack with no layer, for an unknown cause. So the zero of these shifts is unsure by about that much, and those from the blank were mostly more negative than the measured ones.", "threshold_shift_of_all_cells_V": {"mean": -1.32, "standard_error": 0.08, "cells": 127, "mean_from_the_stack_with_no_layer": -1.052}, "r2SCAN": {"vacuum_step_hafnia_less_silica_eV": -0.054, "slab_gap_eV": 3.26, "highest_filled_state_shares": {"O": 0.93, "Si": 0.0, "Hf": 0.04, "Cs": 0.0, "Pb": 0.02}, "lowest_empty_state_shares": {"O": 0.37, "Si": 0.02, "Hf": 0.01, "Cs": 0.08, "Pb": 0.53}, "threshold_shift_V": -1.236, "largest_force_left_eV_per_angstrom": 0.094, "dopants": {"Cs": {"effective_coordination_number": 5.05, "oxygen_bond_angstrom": 3.152, "share_of_its_oxygens_on_Si": 0.55, "share_of_its_oxygens_on_Hf": 0.55}, "Pb": {"effective_coordination_number": 3.34, "oxygen_bond_angstrom": 2.329, "share_of_its_oxygens_on_Si": 0.25, "share_of_its_oxygens_on_Hf": 0.8}}, "Si_O_Si_bridges": 47, "oxygens_on_one_Si": 3, "O_O_bonds": 0}, "structure_from_the_learned_potentials": {"cell_angstrom": [10.5, 10.5, 30.0], "elements": "O O O Si O Si Si Si Si O O O Si O O Si O O Si O Si O O Si O Si O Si O Si O O O O O Si O O Si O Si O O O O O O Si O O O O O O O Si O Si Si Si Si O Si O O O O O Si O O O O Hf O Hf Hf O O O O O O O O O Hf Hf O O O Hf O Hf O O O O Hf O Hf O O O Hf O Hf Hf O O O O Hf Hf Hf O Hf Hf O Hf O O O Hf Hf Hf O O O Hf O Hf O O O O O O O O Hf O O O Cs O O O Pb Pb Pb O O O Cs O Pb Pb Pb", "tags": "101001111001011111000011000010001111110101010010000100011110101101010100221221221222211121211122222122112111212212211112111122121221112121111222111111111111111", "positions_angstrom": [[2.857, 5.26, 10.251], [8.64, 5.703, 7.647], [2.187, 9.778, 9.28], [5.654, 4.928, 6.837], [6.681, 10.021, 8.946], [6.013, 0.97, 9.193], [0.771, 4.049, 11.922], [2.498, 6.319, 11.439], [1.595, 4.798, 9.314], [6.353, 4.644, 8.284], [8.553, 8.902, 7.529], [1.612, 2.709, 12.308], [1.719, 0.686, 8.628], [7.983, 2.859, 18.139], [8.278, 4.911, 14.409], [9.259, 10.375, 11.621], [6.889, 2.01, 10.102], [0.318, 0.345, 11.91], [2.967, 1.622, 6.059], [2.766, 3.223, 5.748], [8.082, 9.222, 9.026], [2.188, 3.916, 8.117], [8.072, 7.759, 9.812], [1.6, 1.261, 11.534], [8.873, 7.211, 5.5], [7.969, 4.474, 8.494], [9.904, 9.843, 5.488], [2.728, 4.519, 6.701], [8.36, 6.102, 12.133], [0.227, 0.651, 6.029], [0.451, 7.987, 6.869], [4.494, 1.259, 5.565], [7.3, 3.567, 12.29], [9.067, 10.118, 10.004], [8.134, 4.992, 10.008], [2.801, 8.306, 9.525], [1.536, 1.599, 9.95], [3.764, 6.804, 12.31], [8.563, 2.838, 6.106], [3.015, 0.592, 12.05], [8.208, 5.837, 6.076], [8.289, 1.131, 12.097], [2.876, 1.287, 7.653], [4.647, 0.714, 10.029], [8.455, 3.114, 7.72], [5.592, 3.574, 5.972], [1.483, 5.456, 12.414], [9.53, 8.482, 6.315], [0.432, 0.506, 7.644], [6.58, 5.996, 6.029], [1.726, 0.815, 5.367], [1.828, 7.601, 10.691], [4.114, 5.325, 6.963], [0.811, 6.047, 8.656], [7.326, 1.817, 5.69], [7.655, 6.443, 10.672], [6.078, 6.662, 10.938], [4.57, 0.414, 11.608], [5.051, 7.731, 11.704], [1.43, 6.865, 7.404], [7.045, 2.082, 11.721], [1.761, 5.754, 6.252], [8.438, 4.62, 12.848], [0.547, 4.091, 10.319], [8.563, 4.352, 5.42], [4.19, 5.744, 15.577], [5.712, 1.647, 7.804], [4.251, 8.212, 10.22], [5.797, 2.002, 6.233], [8.797, 9.16, 12.554], [2.737, 7.598, 8.034], [9.898, 2.016, 5.725], [8.027, 3.144, 22.82], [9.5, 10.143, 24.205], [6.625, 5.079, 21.033], [9.502, 3.143, 24.205], [1.663, 8.393, 23.101], [5.804, 0.441, 16.404], [0.296, 4.891, 24.572], [2.776, 6.643, 22.817], [9.867, 3.912, 12.645], [5.497, 6.645, 22.623], [8.355, 1.394, 24.633], [3.104, 4.893, 24.631], [8.025, 6.646, 22.821], [8.085, 2.232, 15.63], [7.182, 3.448, 19.985], [0.118, 9.824, 20.52], [0.296, 8.394, 24.575], [1.075, 3.314, 18.751], [5.496, 10.144, 22.624], [5.804, 10.297, 20.467], [1.675, 8.481, 20.915], [10.194, 6.115, 20.676], [0.25, 3.142, 22.617], [5.544, 1.393, 24.58], [2.778, 3.144, 22.816], [8.356, 8.396, 24.633], [4.25, 3.142, 24.207], [6.616, 4.962, 16.473], [6.914, 1.395, 23.109], [3.103, 1.394, 24.63], [0.758, 6.453, 19.065], [2.207, 6.904, 17.147], [6.915, 4.894, 23.107], [6.822, 1.574, 20.874], [2.444, 8.035, 18.939], [7.563, 1.047, 17.173], [0.247, 10.142, 22.618], [5.612, 3.927, 18.869], [0.248, 6.644, 22.618], [8.357, 4.896, 24.632], [4.897, 9.717, 17.732], [6.912, 8.395, 23.11], [1.665, 4.892, 23.101], [1.452, 1.326, 21.027], [4.987, 5.614, 17.552], [8.363, 4.029, 16.327], [3.288, 4.274, 17.574], [4.247, 10.143, 24.208], [4.643, 0.81, 19.167], [4.453, 8.764, 19.686], [10.267, 4.761, 16.592], [5.497, 6.84, 20.431], [1.664, 1.394, 23.101], [9.501, 6.644, 24.204], [9.141, 4.357, 20.286], [5.545, 4.893, 24.577], [3.846, 6.339, 19.339], [4.248, 6.642, 24.207], [5.5, 3.143, 22.623], [1.397, 5.063, 17.716], [0.757, 9.331, 18.695], [9.821, 1.072, 19.658], [3.103, 8.393, 24.629], [6.645, 8.451, 21.018], [0.296, 1.394, 24.572], [1.185, 4.798, 21.061], [9.012, 10.285, 16.879], [9.441, 8.133, 20.452], [0.232, 2.826, 20.434], [2.775, 10.144, 22.817], [8.024, 10.144, 22.82], [5.544, 8.393, 24.582], [3.751, 2.406, 15.272], [5.133, 7.846, 16.931], [6.893, 9.981, 18.717], [6.519, 6.588, 18.793], [8.252, 8.13, 18.38], [5.688, 5.42, 14.07], [0.484, 0.641, 17.504], [5.198, 9.475, 12.064], [5.614, 1.487, 12.343], [5.882, 7.566, 13.273], [10.265, 7.313, 14.463], [2.973, 9.47, 17.462], [3.389, 7.811, 15.496], [3.674, 2.992, 19.608], [6.93, 9.455, 13.836]]}, "structure_after_r2SCAN": {"cell_angstrom": [10.5, 10.5, 30.0], "elements": "O O O Si O Si Si Si Si O O O Si O O Si O O Si O Si O O Si O Si O Si O Si O O O O O Si O O Si O Si O O O O O O Si O O O O O O O Si O Si Si Si Si O Si O O O O O Si O O O O Hf O Hf Hf O O O O O O O O O Hf Hf O O O Hf O Hf O O O O Hf O Hf O O O Hf O Hf Hf O O O O Hf Hf Hf O Hf Hf O Hf O O O Hf Hf Hf O O O Hf O Hf O O O O O O O O Hf O O O Cs O O O Pb Pb Pb O O O Cs O Pb Pb Pb", "tags": "101001111001011111000011000010001111110101010010000100011110101101010100221221221222211121211122222122112111212212211112111122121221112121111222111111111111111", "positions_angstrom": [[2.803, 5.244, 10.27], [8.64, 5.703, 7.647], [2.169, 9.778, 9.267], [5.654, 4.928, 6.837], [6.681, 10.021, 8.946], [5.992, 0.96, 9.193], [0.635, 4.093, 11.926], [2.422, 6.328, 11.432], [1.56, 4.78, 9.319], [6.353, 4.644, 8.284], [8.553, 8.902, 7.529], [1.463, 2.736, 12.305], [1.719, 0.686, 8.628], [7.294, 3.019, 18.017], [7.95, 4.988, 14.357], [9.195, 10.424, 11.624], [6.854, 2.022, 10.076], [0.273, 0.342, 11.911], [2.967, 1.622, 6.059], [2.766, 3.223, 5.748], [8.082, 9.222, 9.026], [2.188, 3.916, 8.117], [8.056, 7.761, 9.785], [1.528, 1.29, 11.529], [8.873, 7.211, 5.5], [7.969, 4.474, 8.494], [9.904, 9.843, 5.488], [2.728, 4.519, 6.701], [8.307, 6.158, 12.108], [0.227, 0.651, 6.029], [0.451, 7.987, 6.869], [4.494, 1.259, 5.565], [7.19, 3.63, 12.217], [9.05, 10.126, 10.005], [8.115, 5.012, 9.998], [2.778, 8.309, 9.521], [1.499, 1.608, 9.936], [3.693, 6.826, 12.277], [8.563, 2.838, 6.106], [2.966, 0.665, 12.035], [8.208, 5.837, 6.076], [8.299, 1.245, 12.051], [2.876, 1.287, 7.653], [4.614, 0.706, 10.006], [8.455, 3.114, 7.72], [5.592, 3.574, 5.972], [1.388, 5.484, 12.396], [9.53, 8.482, 6.315], [0.432, 0.506, 7.644], [6.58, 5.996, 6.029], [1.726, 0.815, 5.367], [1.782, 7.607, 10.657], [4.114, 5.325, 6.963], [0.811, 6.047, 8.656], [7.326, 1.817, 5.69], [7.61, 6.465, 10.653], [6.034, 6.7, 10.903], [4.518, 0.446, 11.594], [5.001, 7.748, 11.7], [1.43, 6.865, 7.404], [7.0, 2.124, 11.694], [1.761, 5.754, 6.252], [8.284, 4.684, 12.838], [0.467, 4.105, 10.308], [8.563, 4.352, 5.42], [3.672, 5.856, 15.394], [5.712, 1.647, 7.804], [4.221, 8.229, 10.207], [5.797, 2.002, 6.233], [8.644, 9.252, 12.556], [2.737, 7.598, 8.034], [9.898, 2.016, 5.725], [7.186, 3.361, 22.636], [8.66, 10.36, 24.021], [5.8, 5.269, 20.848], [8.662, 3.36, 24.021], [0.822, 8.61, 22.918], [5.114, 0.614, 16.213], [-0.544, 5.108, 24.388], [1.936, 6.86, 22.633], [9.745, 4.002, 12.692], [4.657, 6.862, 22.439], [7.515, 1.612, 24.449], [2.263, 5.11, 24.447], [7.184, 6.864, 22.637], [7.4, 2.408, 15.513], [6.451, 3.657, 19.836], [-0.63, 10.07, 20.322], [-0.545, 8.611, 24.391], [0.456, 3.474, 18.636], [4.656, 10.361, 22.44], [5.005, 10.501, 20.286], [0.88, 8.691, 20.724], [9.443, 6.366, 20.471], [-0.591, 3.36, 22.433], [4.704, 1.61, 24.396], [1.938, 3.361, 22.632], [7.515, 8.613, 24.45], [3.41, 3.359, 24.023], [6.095, 5.222, 16.323], [6.073, 1.612, 22.925], [2.262, 1.611, 24.446], [0.059, 6.703, 18.88], [1.536, 7.067, 16.913], [6.074, 5.112, 22.923], [6.014, 1.779, 20.689], [1.688, 8.259, 18.717], [6.844, 1.215, 17.033], [-0.594, 10.359, 22.434], [4.945, 4.094, 18.632], [-0.593, 6.861, 22.434], [7.516, 5.113, 24.448], [4.152, 9.904, 17.519], [6.071, 8.612, 22.926], [0.825, 5.109, 22.918], [0.637, 1.518, 20.842], [4.347, 5.775, 17.387], [7.775, 4.162, 16.28], [2.64, 4.436, 17.388], [3.406, 10.36, 24.024], [3.855, 1.002, 18.954], [3.655, 8.959, 19.458], [9.669, 4.88, 16.553], [4.704, 7.035, 20.266], [0.824, 1.611, 22.917], [8.66, 6.861, 24.02], [8.378, 4.609, 20.072], [4.704, 5.11, 24.393], [3.102, 6.498, 19.128], [3.407, 6.859, 24.023], [4.659, 3.36, 22.439], [0.788, 5.246, 17.63], [0.058, 9.597, 18.5], [9.059, 1.299, 19.415], [2.262, 8.61, 24.445], [5.819, 8.664, 20.835], [-0.545, 1.612, 24.388], [0.388, 5.019, 20.864], [8.28, 10.455, 16.695], [8.664, 8.378, 20.211], [-0.529, 3.052, 20.251], [1.934, 10.361, 22.634], [7.184, 10.362, 22.637], [4.703, 8.61, 24.398], [3.113, 2.565, 15.151], [4.463, 8.028, 16.766], [6.132, 10.177, 18.551], [5.789, 6.777, 18.662], [7.475, 8.317, 18.189], [5.324, 5.433, 14.018], [-0.259, 0.892, 17.3], [5.1, 9.496, 12.063], [5.589, 1.494, 12.309], [5.802, 7.575, 13.248], [9.771, 7.41, 14.651], [2.247, 9.639, 17.193], [2.819, 7.89, 15.262], [2.981, 3.173, 19.458], [6.756, 9.511, 13.861]]}, "run_times": ["melt and quench of 2 cells with the learned potential PET-MAD, 64 runs (159 atoms): 3,173 to 6,071 s each on 4 vCPUs (AMD EPYC).", "r²SCAN relaxation, 127 runs (159 atoms): 117 to 1,198 s each on 16 vCPUs (AMD EPYC, Intel Xeon).", "HSE06 single point, 4 runs (159 atoms): 474 to 796 s each on 16 vCPUs (AMD EPYC, Intel Xeon)."]}